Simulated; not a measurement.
{"formula": "K2AgAs3Se6", "space_group": "P2_1/c", "property": "point defect", "of": {"defect": "interstitial H"}, "method": {"name": "r²SCAN+rVV10 supercell at one k-point, searched from several starting structures in PBEsol, corrected for its size, and set against HSE06's band edges", "program": "VASP 6.6.1, with our DFT code for the band edges and the permittivity, and pydefect 0.10.1 for the correction", "known_error": "Hydrogen's levels were 0.07 eV from measured ones on average in eight semiconductors; formation energies were 0.5 eV off for Schottky and Frenkel pairs, nearly all in halides, and a like calculation of neutral oxygen vacancies was 0.8 eV off."}, "notes": ["Charges from +1 to −1 were calculated, in a supercell of 96 atoms whose images lie 14.7 Å apart. There, at one mean-value k-point, away from Γ, VASP relaxed twelve defect structures with PBEsol, and then, with r²SCAN+rVV10, the best at each charge that the defect held. A relaxation stops, often at its first step in the second functional, once it is predicted to gain under 4 meV more in the first or 8 meV in the second, and that gain is counted. One that runs out of steps may have up to 50 meV left. The size correction (after Kumagai and Oba) uses a static permittivity of 8.9 to 11.8 by axis.", "H₂ is taken as no richer than at 1000 K and 1 bar, and all else is at 0 K.", "Only its likeliest places were calculated, so a lower one may have been missed. Only the nearest neighbours are listed, so longer bonds may be left out.", "The remaining notes are on the crystal's structure and ground state.", "r²SCAN+rVV10 puts Cu's and Ag's filled d levels too high, so such a compound's gap is typically 0.6 to 1.1 eV too narrow, and can close."], "caution": "Some of these results are doubtful; see the notes after them.", "values": {"host_band_gap_eV": 2.14, "stable_charges": [1, -1], "transition_levels": [{"charges": "+1/-1", "above_valence_band_eV": 0.9, "below_conduction_band_eV": 1.24}], "formation_energy_with_fermi_level_at_valence_band_top_eV": {"+1": 0.55, "0": 1.97, "-1": 2.35}, "formation_energy_with_fermi_level_in_mid_gap_eV": 1.28, "growth_for_these_energies": {"favours_the_defect": "most", "chemical_potentials_from_elements_at_0_K_eV": {"H": -0.71}, "in_equilibrium_with": ["H₂ gas at 1000 K and 1 bar"]}}, "structure": {"cell": {"a": 12.598, "b": 7.504, "c": 17.93, "beta": 127.96}, "sites": [["K", "4e", 0.0846, 0.1175, 0.2399], ["K", "4e", 0.2813, 0.6331, 0.6133], ["Ag", "4e", 0.0266, 0.0097, 0.4269], ["As", "4e", 0.2816, 0.0919, 0.6575], ["As", "4e", 0.3341, 0.558, 0.3699], ["As", "4e", 0.3863, 0.169, 0.5066], ["Se", "4e", 0.0889, 0.2234, 0.056], ["Se", "4e", 0.1527, 0.6924, 0.229], ["Se", "4e", 0.2158, 0.0943, 0.9196], ["Se", "4e", 0.2522, 0.5844, 0.959], ["Se", "4e", 0.3839, 0.2098, 0.8142], ["Se", "4e", 0.4582, 0.2426, 0.6644]], "relaxed_in": "r²SCAN+rVV10", "starting_structure": "a measured one from the Crystallography Open Database"}, "ground_state": {"method": "r²SCAN+rVV10", "program": "our DFT code", "energy_above_hull_meV_per_atom": 0, "magnetic_order": "none"}, "notes_on_the_results": {"notes": ["Aligned by the mean electrostatic potential, HSE06's valence-band top lies 0.30 eV below r²SCAN+rVV10's, and its conduction-band bottom 0.27 eV above r²SCAN+rVV10's, whose gap is 1.57 eV with the supercell's settings. Unless it is said below, a deep level stays put while those edges move, so its depth changes by that edge's shift.", "The level (+1/−1) takes more than one electron at once (negative U), and there the charge 0 lies 0.52 eV higher.", "At a charge of +1, it has 1 Se at 1.51 Å. At a charge of −1, it has 1 As at 1.56 Å.", "These further numbers aren't settled. At a charge of 0 the search for a trapped hole found one that is bound by 0.59 eV, but only 19% of it lies on its leading atom. The distortion that traps the hole costs 0.32 eV, so that its light would peak at 1.23 eV."]}, "run_times": {"this_property": ["Our DFT code, r²SCAN single point, 2 runs (48 atoms): 25 s (12 k-points) and 40 s (32 k-points) on 16 vCPUs (Intel Xeon).", "Our DFT code, r²SCAN single point with band energies, 4 runs (48 atoms): from 31 s (18 k-points, bands at 4 k-points) to 2.2 min (12 k-points, bands at 55 k-points) on 16 vCPUs, summing to 5.6 min.", "Our DFT code, HSE06 single point with band energies (48 atoms, 4 k-points, bands at 3 k-points): 1.8 h on 32 vCPUs (Intel Xeon).", "Our DFT code, r²SCAN DFPT Γ-point phonons, permittivity and Born charges with their ground state (48 atoms, 12 k-points, further k-points of its own for the field's response): 22 min on 16 vCPUs (Intel Xeon).", "pydefect, finite-size charge corrections, 21 runs: 2 to 4 s each on 4 vCPUs (AMD EPYC), summing to 60 s.", "Its runs, timed or not, include those on the perfect crystal, and any on an element, but not those behind its hull of competing phases."]}}